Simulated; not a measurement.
{"formula": "SrCa2PdPt8", "space_group": "R-3m", "property": "plasma frequency and Fermi velocity", "method": {"name": "r²SCAN", "program": "The DFT code and BoltzTraP2 26.3.1", "known_error": "In our tests on 28 metals, its plasma frequencies missed the measured ones by 13% in the median and were mostly too high, most of all in the magnets Fe and FeSn, at 1.7 and 2.6 times the measured."}, "notes": ["BoltzTraP2 interpolated the bands from 663 irreducible k-points. The sums over the Fermi surface are at 300 K, without spin–orbit coupling. The plasma frequency is Drude's, unscreened. All electrons are taken to have one mean free path λ, which isn't calculated. Correlations that make electrons heavier are left out."], "values": {"plasma_frequency_eV": 3.41, "rms_fermi_velocity_1e5_m_per_s": 3.81, "resistivity_times_mean_free_path_1e-16_ohm_m2": 18.4, "lowest_plasma_frequency_eV": 2.27, "highest_plasma_frequency_eV": 3.85, "resistivity_times_mean_free_path_along_best_axis_1e-16_ohm_m2": 14.9, "resistivity_times_mean_free_path_along_worst_axis_1e-16_ohm_m2": 34.7}, "structure": {"cell": {"a": 5.422, "c": 26.34}, "sites": [["Sr", "3a", 0, 0, 0], ["Ca", "6c", 0, 0, 0.141], ["Pd", "3b", 0, 0, 0.5], ["Pt", "6c", 0, 0, 0.3324], ["Pt", "18h", 0.1653, 0.8347, 0.249]], "relaxed_in": "r²SCAN", "starting_structure": "a calculated one from the Open Quantum Materials Database"}, "ground_state": {"method": "r²SCAN", "program": "dft", "energy_above_hull_meV_per_atom": 42, "magnetic_order": "none"}, "notes_on_the_results": {"notes": ["The plasma frequency is 3.85 eV in the ab plane and 2.27 along c, with a root mean square of 3.41. On their own k-mesh, these sums have 0.57 states per eV and atom at the Fermi level.", "The resistivity times λ is 14.9 × 10⁻¹⁶ Ω m² in the ab plane and 34.7 along c, with a harmonic mean of 18.4."]}, "run_times": {"this_property": ["r²SCAN single point with band energies (12 atoms, 242 k-points, bands at 48 k-points): 33 s on 4 vCPUs (AMD EPYC).", "r²SCAN single point with band energies, 6 runs (12 atoms, 242 k-points): from 13 s (bands at 98 k-points) to 56 s (bands at 663 k-points) on 16 vCPUs, summing to 2.8 min.", "BoltzTraP2, band interpolation and Boltzmann transport, 4 runs (12 atoms, 7 bands): from 3 s (48 irreducible k-points) to 5 s (663 irreducible k-points) on 4 vCPUs (AMD EPYC), summing to 15 s.", "Together these used 47 vCPU-minutes."]}}